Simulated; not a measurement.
{"formula": "LiYF4", "space_group": "I4_1/a", "property": "the band gap in LAK, TASK, mTASK or HLE17, semilocal stand-ins for a hybrid", "method": {"name": "a meta-GGA made for gaps, starting from the crystal as relaxed in r²SCAN", "program": "VASP 6.6.1", "settings": {"functional": "LAK"}, "run_in": "LAK", "in_general": "Each meta-GGA is self-consistent on the ground state's structure and magnetic order, without spin–orbit coupling. In our tests against measured gaps, mean errors for s–p semiconductors and wide-gap insulators were: TASK +0.1 and −0.5 eV, mTASK +0.4 and +0.5, LAK −0.2 and −2.4, HLE17 −0.3 and −1.7, and r²SCAN −0.6 and −2.5. All were low for oxides with empty d shells, and TASK averaged −0.7 in oxides and fluorides. VASP gives the levels, and our own scripts find the band edges. Any check in GPAW calls Libxc through a wrapper of our own for LAK and HLE17, and makes some of its PAW files afresh."}, "structure": {"origin_choice": 2, "cell": {"a": 5.158, "c": 10.728}, "sites": [["Li", "4a", 0, 0.25, 0.125], ["Y", "4b", 0, 0.25, 0.625], ["F", "16f", 0.1636, 0.0306, 0.7941]], "relaxed_in": "r²SCAN", "starting_structure": "a measured one from the Crystallography Open Database"}, "values": {"band_gap_in_LAK_in_eV": 8.71, "excess_of_the_least_direct_gap_over_the_band_gap_in_LAK_in_eV": 0.05}, "notes_on_the_results": {"notes": ["Band gap in LAK, by VASP, on the structure that r²SCAN gave: 8.71 eV, indirect, from the zone-boundary point k = (0, 0, 1) to Γ. The least direct gap is 8.76 eV, at Γ. Here k is in the reciprocal axes of the conventional cell.", "Band gap in r²SCAN itself, by our DFT code in the ground state: 8.92 eV, indirect, from the zone-boundary point k = (0, 0, 1) to Γ."]}, "run_times": {"this_calculation": ["VASP, LAK ground state and band-edge search (12 atoms, 75 k-points): 4.4 min on 16 vCPUs (AMD EPYC)."]}}